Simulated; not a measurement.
{"formula": "CuMnSb2Se5", "space_group": "Cmc2_1", "property": "Bader charges", "method": {"name": "r²SCAN+rVV10, with Bader's analysis of the density", "program": "our DFT code", "known_error": "In our tests on over 100 crystals, our DFT code's and VASP's mean charges of an element differed by 0.01 e in the median, and by about 0.3 e at most, in perchlorates, where our DFT code's match a calculation with all the electrons."}, "notes": ["Sites are numbered by element in the order of the structure's list, and are given only where an element's atoms differ by 0.05 e or more.", "A Bader charge is not an oxidation state: in a salt it's usually smaller, and in an alloy it also counts how the atoms share the space.", "Our own script averages the atoms' charges, and gives any maximum of the density on a bond between two like atoms of a non-metal or metalloid to those atoms.", "Electrons between the atoms, as in an electride, count as an atom's unless the density has a maximum there.", "The values leave out spin–orbit coupling.", "The remaining notes are on the crystal's structure and ground state.", "A non-collinear magnetic order, of which none was calculated, may be lower.", "Without a U, r²SCAN+rVV10 can turn an insulating sulfide or selenide with moments into a metal, as r²SCAN did GaV₄S₈ in our tests, though most such metals had no gap in HSE06 either.", "r²SCAN+rVV10 can give a metal moments that are too large, or that the real one lacks, and can choose the wrong order."], "caution": "The crystal's structure or ground state is in some doubt; see the notes after the results.", "values": {"mean_charges_e": {"Cu": 0.4, "Mn": 1.16, "Sb": 0.97, "Se": -0.7}, "charges_of_unlike_sites_e": {"Sb1": 0.99, "Sb2": 0.94, "Se1": -0.63, "Se2": -0.69, "Se3": -0.75, "Se4": -0.78, "Se5": -0.65}, "mean_basin_volumes_Å3": {"Cu": 13.3, "Mn": 11.7, "Sb": 24.5, "Se": 28.1}}, "structure": {"cell": {"a": 3.833, "b": 18.411, "c": 12.168}, "sites": [["Cu", "4a", 0, 0.0863, 0], ["Mn", "4a", 0, 0.2972, 0.4602], ["Sb", "4a", 0, 0.3539, 0.801], ["Sb", "4a", 0, 0.4145, 0.1974], ["Se", "4a", 0, 0.0127, 0.1674], ["Se", "4a", 0, 0.1485, 0.453], ["Se", "4a", 0, 0.2098, 0.8141], ["Se", "4a", 0, 0.1995, 0.0986], ["Se", "4a", 0, 0.4546, 0.4038]], "relaxed_in": "r²SCAN+rVV10", "starting_structure": "a calculated one from the Alexandria database"}, "ground_state": {"method": "r²SCAN+rVV10", "program": "our DFT code", "energy_above_hull_meV_per_atom": 49, "magnetic_order": "ferromagnetic"}, "notes_on_the_results": {"notes": ["The remaining notes are on the crystal's structure and ground state.", "The crystal's relaxation moved far from the starting structure."]}, "run_times": {"this_property": ["Our DFT code, r²SCAN+rVV10 single point with Bader charges (18 atoms, 320 k-points, spin-polarised): 4.3 min on 16 vCPUs (AMD EPYC)."]}}